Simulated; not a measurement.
{"material": "amorphous SiO₂/largely crystalline HfO₂ with an oxide layer of 75% Sc and 25% In", "family": "dipole layers between amorphous silica and largely crystalline hafnia", "design": {"dopant": "Sc", "codopant": "In", "share": 25}, "added_cations_1e14_per_cm2": {"In": 1.81, "Sc": 5.44}, "method": "Learned potentials made this structure. NEP89 quenched the two films, and PET-MAD relaxed them, and then, with every mass set to 25 u, melted the middle of the stack at 5000 K, held it at 3200 K for 4.5 ps, cooled it to 1400 K in 9 ps and then to 100 K, and relaxed it. r²SCAN at 500 eV (PAW, Γ point, dipole correction) then relaxed it for up to 12 steps, towards 0.12 eV/Å. Atoms tagged 0 stayed where the potentials put them, and those tagged 2 moved as one body. The undoped stacks' and crystalline oxides' values were calculated beforehand in the DFT code, with the same PAW files. A threshold shift is the vacuum step of a blank, which is the same stack with a layer of HfO₂, less this stack's.", "check_against_measurements": "This method missed its check: for six elements, differences between mean shifts were 0.32 V off, where 0.25 was allowed and predicting no change gives 0.44. That supports a large change's direction, and not its size. The other quantities are unchecked. No measured shift was compared for In. Measured with Sc alone, in other stacks: −0.05 V for a whole film of its oxide, with fixed charge taken out (Adachi et al., ECS Transactions 11(4), 157, 2007).", "limits": "There is no silicon channel, gate metal or fixed charge, and the layer was put at the interface by hand. The potentials have no explicit long-range electrostatics. PET-MAD's energies favour large dipoles more than r²SCAN's do, so it probably exaggerates differences between layers. The slab's free faces can set its gap. The melt's height is fixed by an assumed volume for each oxide, which the added thickness mostly repeats.", "note": "This is one small glass. Its step scatters from glass to glass by 0.6 to 1.2 V, depending on the layer, so only the mean of many is a prediction. A state's shares are as the DFT code divides it among the atoms, and another division would give other shares.", "zero_of_the_shifts": "The blank only adds HfO₂ to HfO₂, which should shift nothing, yet its vacuum step lies 0.26 ± 0.05 V from that of the stack with no layer, for an unknown cause. So the zero of these shifts is unsure by about that much, and those from the blank were mostly more negative than the measured ones. This layer's mean shift is negative from the blank and positive from the stack with no layer, so the calculation doesn't show which way it moves a threshold.", "threshold_shift_of_all_cells_V": {"mean": -0.006, "standard_error": 0.071, "cells": 124, "mean_from_the_stack_with_no_layer": 0.261}, "r2SCAN": {"vacuum_step_hafnia_less_silica_eV": -2.206, "slab_gap_eV": 1.788, "highest_filled_state_shares": {"O": 0.96, "Si": 0.0, "Hf": 0.04, "Sc": 0.0, "In": 0.0}, "lowest_empty_state_shares": {"O": 0.48, "Si": 0.02, "Hf": 0.01, "Sc": 0.03, "In": 0.46}, "threshold_shift_V": 0.636, "largest_force_left_eV_per_angstrom": 1.235, "dopants": {"In": {"effective_coordination_number": 4.31, "oxygen_bond_angstrom": 2.136, "share_of_its_oxygens_on_Si": 0.7, "share_of_its_oxygens_on_Hf": 0.6}, "Sc": {"effective_coordination_number": 4.37, "oxygen_bond_angstrom": 2.027, "share_of_its_oxygens_on_Si": 0.58, "share_of_its_oxygens_on_Hf": 0.54}}, "Si_O_Si_bridges": 38, "oxygens_on_one_Si": 20, "O_O_bonds": 0}, "structure_from_the_learned_potentials": {"cell_angstrom": [10.5, 10.5, 29.0], "elements": "O Si Si O O Si Si O O Si O O O O O O Si Si O O O O O Si O O O O O Si O O Si Si Si O O O O O Si O Si O O Si O Si O O O O O O Si Si Si O Si O Si O O O O O Si Si Si O O O O O O O Hf O O Hf Hf O Hf O Hf O O Hf O O O Hf O O Hf O Hf O O Hf O O O O Hf O O O Hf Hf O O O Hf O Hf O Hf O O O Hf O Hf O Hf O O O Hf O O Hf O O Hf O Hf O O O Hf O O O Sc O Sc Sc O O In O Sc In O O Sc O O O O O Sc", "tags": "01110110100100100000110011110000010110001101001101000110001101001101100012212112121121211212222111121122221221122221211121122112121112212211212211111111111111111111", "positions_angstrom": [[3.617, 1.126, 7.464], [5.938, 8.116, 16.381], [6.063, 1.853, 14.371], [8.421, 1.129, 10.52], [2.63, 7.328, 5.638], [8.821, 8.179, 12.242], [1.607, 1.205, 10.894], [6.095, 4.151, 5.874], [8.043, 9.543, 12.517], [1.507, 3.139, 6.26], [9.418, 0.23, 6.091], [1.629, 8.223, 9.911], [2.141, 4.634, 6.021], [0.182, 6.115, 6.083], [5.956, 2.967, 10.32], [10.441, 2.784, 5.928], [6.279, 2.517, 6.065], [1.749, 6.162, 6.414], [7.219, 9.412, 6.943], [8.988, 1.961, 8.014], [2.152, 10.342, 11.607], [7.578, 1.302, 14.583], [2.459, 2.173, 5.364], [8.832, 9.543, 7.044], [6.297, 4.302, 12.621], [4.219, 8.909, 10.709], [9.528, 9.062, 15.991], [0.381, 6.234, 10.965], [9.32, 8.074, 6.648], [2.61, 7.685, 8.733], [4.846, 8.746, 6.404], [6.202, 2.205, 7.664], [6.778, 5.261, 6.865], [0.369, 8.238, 15.992], [9.443, 6.507, 7.019], [0.404, 0.976, 9.823], [6.046, 1.787, 12.693], [1.699, 2.822, 7.855], [9.465, 6.393, 8.651], [7.808, 2.2, 5.613], [1.071, 7.664, 11.34], [5.698, 6.708, 11.08], [3.26, 8.761, 6.181], [8.578, 4.911, 10.724], [5.09, 1.649, 5.348], [9.194, 1.832, 6.389], [2.855, 1.669, 9.95], [3.232, 9.173, 11.974], [9.324, 9.931, 8.542], [8.516, 7.465, 10.784], [3.969, 6.852, 9.047], [2.619, 8.9, 7.658], [6.53, 4.688, 8.365], [5.926, 6.645, 15.649], [5.44, 3.174, 11.867], [3.077, 2.262, 8.491], [6.088, 8.315, 7.31], [6.265, 6.781, 6.82], [9.411, 6.162, 10.229], [1.117, 2.255, 11.999], [3.602, 1.123, 5.833], [9.923, 1.225, 16.061], [8.343, 5.433, 6.52], [1.749, 6.509, 8.021], [4.028, 9.546, 13.286], [1.778, 8.948, 15.555], [5.746, 3.326, 8.742], [9.391, 0.914, 9.254], [5.023, 7.663, 10.04], [5.972, 8.356, 8.943], [3.092, 10.142, 5.33], [4.138, 3.494, 8.591], [3.15, 0.709, 17.125], [0.383, 7.933, 21.646], [0.432, 9.684, 23.601], [0.813, 7.879, 17.555], [1.798, 9.683, 22.126], [2.76, 3.32, 17.051], [6.819, 2.662, 20.045], [7.046, 2.676, 22.144], [0.833, 7.909, 19.544], [5.635, 0.931, 21.656], [10.043, 0.763, 19.561], [1.659, 9.847, 20.065], [9.638, 4.427, 23.236], [5.331, 4.116, 17.504], [8.49, 9.68, 23.666], [9.886, 4.575, 19.413], [4.404, 5.662, 19.476], [8.158, 4.426, 21.858], [0.743, 4.639, 17.906], [7.046, 6.177, 22.144], [3.233, 9.681, 23.66], [8.492, 6.18, 23.666], [1.797, 2.682, 22.123], [6.925, 9.466, 20.081], [4.954, 7.892, 19.636], [3.06, 7.942, 18.982], [5.592, 3.238, 15.117], [7.05, 9.678, 22.14], [0.976, 1.098, 18.276], [9.698, 9.177, 19.565], [5.676, 2.676, 23.617], [5.631, 4.426, 21.658], [1.796, 6.183, 22.126], [2.912, 7.933, 21.842], [3.104, 5.91, 16.965], [8.161, 7.928, 21.853], [9.636, 7.929, 23.236], [2.764, 4.571, 18.891], [0.388, 6.706, 15.364], [5.632, 7.922, 21.657], [8.491, 2.676, 23.67], [9.638, 0.929, 23.235], [5.677, 6.174, 23.617], [1.466, 5.062, 15.947], [0.381, 4.431, 21.644], [6.282, 0.814, 19.285], [6.809, 6.403, 20.087], [9.65, 6.633, 19.605], [0.434, 2.682, 23.602], [2.897, 0.849, 19.174], [7.038, 9.144, 15.918], [4.38, 4.43, 23.238], [5.676, 9.678, 23.607], [8.252, 0.235, 16.366], [1.652, 5.961, 19.995], [2.915, 0.93, 21.84], [6.333, 1.106, 17.276], [4.38, 7.929, 23.238], [2.282, 2.816, 19.934], [6.177, 7.838, 18.019], [1.252, 1.84, 16.302], [2.911, 4.435, 21.842], [0.432, 6.18, 23.602], [4.663, 2.163, 16.862], [0.386, 0.936, 21.644], [4.381, 0.929, 23.237], [0.735, 3.465, 15.109], [9.695, 2.668, 19.894], [8.163, 0.928, 21.85], [6.248, 4.504, 19.292], [3.234, 2.681, 23.653], [3.234, 6.183, 23.657], [4.57, 2.022, 18.934], [7.217, 5.806, 11.847], [3.891, 3.207, 12.126], [4.713, 5.047, 15.723], [8.129, 7.908, 19.399], [8.304, 6.981, 13.232], [2.277, 1.334, 14.676], [2.31, 3.08, 13.428], [2.389, 7.767, 12.268], [7.965, 0.916, 12.366], [8.335, 5.947, 15.238], [4.962, 0.931, 15.092], [3.001, 4.772, 14.604], [3.402, 10.159, 14.991], [4.534, 9.998, 19.455], [4.436, 8.727, 16.218], [8.106, 4.643, 18.585], [8.372, 0.566, 18.419], [10.421, 8.499, 12.152], [2.864, 7.885, 17.065]]}, "structure_after_r2SCAN": {"cell_angstrom": [10.5, 10.5, 29.0], "elements": "O Si Si O O Si Si O O Si O O O O O O Si Si O O O O O Si O O O O O Si O O Si Si Si O O O O O Si O Si O O Si O Si O O O O O O Si Si Si O Si O Si O O O O O Si Si Si O O O O O O O Hf O O Hf Hf O Hf O Hf O O Hf O O O Hf O O Hf O Hf O O Hf O O O O Hf O O O Hf Hf O O O Hf O Hf O Hf O O O Hf O Hf O Hf O O O Hf O O Hf O O Hf O Hf O O O Hf O O O Sc O Sc Sc O O In O Sc In O O Sc O O O O O Sc", "tags": "01110110100100100000110011110000010110001101001101000110001101001101100012212112121121211212222111121122221221122221211121122112121112212211212211111111111111111111", "positions_angstrom": [[3.617, 1.126, 7.464], [6.305, 7.865, 16.491], [6.442, 1.698, 14.423], [8.516, 1.171, 10.524], [2.63, 7.328, 5.638], [8.881, 8.153, 12.104], [1.65, 1.165, 10.884], [6.095, 4.151, 5.874], [8.115, 9.485, 12.452], [1.507, 3.139, 6.26], [9.418, 0.23, 6.091], [1.62, 8.221, 9.904], [2.141, 4.634, 6.021], [0.182, 6.115, 6.083], [6.019, 2.991, 10.332], [10.441, 2.784, 5.928], [6.279, 2.517, 6.065], [1.749, 6.162, 6.414], [7.219, 9.412, 6.943], [8.988, 1.961, 8.014], [2.171, 10.309, 11.636], [7.935, 1.088, 14.661], [2.459, 2.173, 5.364], [8.832, 9.543, 7.044], [6.253, 4.317, 12.684], [4.191, 8.929, 10.63], [9.938, 8.739, 15.916], [0.423, 6.184, 10.961], [9.32, 8.074, 6.648], [2.61, 7.685, 8.733], [4.846, 8.746, 6.404], [6.202, 2.205, 7.664], [6.778, 5.261, 6.865], [0.819, 7.905, 15.999], [9.443, 6.507, 7.019], [0.441, 0.942, 9.826], [6.493, 1.81, 12.753], [1.699, 2.822, 7.855], [9.465, 6.393, 8.651], [7.808, 2.2, 5.613], [1.128, 7.607, 11.311], [5.658, 6.758, 11.13], [3.26, 8.761, 6.181], [8.635, 4.834, 10.73], [5.09, 1.649, 5.348], [9.194, 1.832, 6.389], [2.883, 1.664, 9.963], [3.271, 9.144, 11.934], [9.324, 9.931, 8.542], [8.541, 7.385, 10.723], [3.969, 6.852, 9.047], [2.619, 8.9, 7.658], [6.53, 4.688, 8.365], [6.631, 6.414, 15.731], [5.621, 3.049, 11.909], [3.077, 2.262, 8.491], [6.088, 8.315, 7.31], [6.265, 6.781, 6.82], [9.475, 6.069, 10.196], [1.164, 2.188, 12.046], [3.602, 1.123, 5.833], [10.308, 0.904, 16.176], [8.343, 5.433, 6.52], [1.749, 6.509, 8.021], [4.2, 9.472, 13.176], [2.182, 8.598, 15.502], [5.746, 3.326, 8.742], [9.436, 0.915, 9.214], [5.016, 7.674, 10.015], [5.972, 8.356, 8.943], [3.092, 10.142, 5.33], [4.138, 3.494, 8.591], [3.562, 0.409, 17.145], [0.914, 7.667, 21.671], [0.963, 9.418, 23.626], [1.245, 7.592, 17.552], [2.329, 9.416, 22.151], [3.161, 3.051, 17.062], [7.264, 2.401, 20.058], [7.578, 2.41, 22.169], [1.33, 7.626, 19.582], [6.167, 0.665, 21.681], [10.479, 0.503, 19.648], [2.144, 9.55, 20.096], [10.17, 4.161, 23.261], [5.588, 3.904, 17.639], [9.022, 9.414, 23.691], [10.374, 4.305, 19.492], [4.869, 5.48, 19.565], [8.689, 4.16, 21.883], [1.21, 4.364, 17.966], [7.578, 5.911, 22.169], [3.765, 9.415, 23.685], [9.024, 5.914, 23.691], [2.329, 2.416, 22.148], [7.416, 9.22, 20.114], [5.37, 7.594, 19.746], [3.485, 7.692, 18.986], [6.055, 3.054, 15.254], [7.581, 9.412, 22.165], [1.414, 0.846, 18.372], [10.192, 8.916, 19.585], [6.208, 2.41, 23.642], [6.162, 4.159, 21.683], [2.328, 5.917, 22.151], [3.444, 7.667, 21.867], [3.523, 5.712, 16.931], [8.692, 7.662, 21.878], [10.168, 7.663, 23.261], [3.281, 4.315, 18.912], [0.555, 6.4, 15.398], [6.164, 7.656, 21.682], [9.022, 2.41, 23.694], [10.17, 0.663, 23.26], [6.209, 5.908, 23.642], [1.836, 4.777, 16.027], [0.912, 4.165, 21.67], [6.72, 0.549, 19.362], [7.304, 6.138, 20.1], [10.138, 6.349, 19.656], [0.965, 2.416, 23.627], [3.34, 0.558, 19.243], [7.5, 8.824, 15.993], [4.911, 4.164, 23.263], [6.207, 9.412, 23.632], [8.589, 0.107, 16.453], [2.159, 5.692, 20.003], [3.446, 0.664, 21.865], [6.754, 0.852, 17.292], [4.911, 7.663, 23.263], [2.788, 2.572, 19.948], [6.467, 7.634, 18.086], [1.65, 1.571, 16.418], [3.442, 4.168, 21.867], [0.964, 5.914, 23.628], [5.054, 1.912, 16.927], [0.917, 0.67, 21.669], [4.912, 0.663, 23.262], [1.05, 3.196, 15.238], [10.131, 2.406, 19.98], [8.695, 0.662, 21.874], [6.729, 4.255, 19.351], [3.766, 2.415, 23.678], [3.765, 5.917, 23.682], [5.008, 1.708, 18.953], [7.17, 5.731, 11.715], [4.107, 2.772, 12.26], [5.095, 4.802, 15.742], [8.637, 7.66, 19.585], [8.357, 6.924, 13.114], [2.538, 1.029, 14.734], [2.515, 2.761, 13.502], [2.441, 7.734, 12.245], [8.35, 0.885, 12.365], [8.628, 7.13, 15.069], [5.31, 0.765, 15.074], [3.374, 4.432, 14.684], [3.762, 9.952, 14.955], [4.979, 9.716, 19.523], [4.849, 8.39, 16.027], [8.585, 4.342, 18.625], [8.793, 0.322, 18.492], [10.473, 8.44, 12.128], [3.308, 7.685, 17.093]]}, "run_times": ["melt and quench of 2 cells with the learned potential PET-MAD, 64 runs (164 atoms): 2,433 to 5,319 s each on 4 vCPUs (AMD EPYC, Intel Xeon).", "r²SCAN relaxation, 126 runs (164 atoms): 102 to 1,076 s each on 16 vCPUs (AMD EPYC, Intel Xeon).", "HSE06 single point, 4 runs (164 atoms): 652 to 1,494 s each on 16 vCPUs (AMD EPYC, Intel Xeon)."]}